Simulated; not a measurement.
{"formula": "EuGa2Se2S2", "space_group": "Cccm", "property": "band gap", "method": {"name": "HSE06, without phonons or spin–orbit coupling", "program": "our DFT code", "known_error": "In our tests on three rock-salt chalcogenides of divalent europium, HSE06's gap was 1 to 1.5 eV narrower than the measured one, and we have no test on its other compounds."}, "notes": ["Whether the gap is direct is judged in the zone of the magnetic cell, which is twice as large as the crystal's primitive cell and folds its bands.", "With divalent europium this gap depends on the code: VASP's is usually about 0.3 eV narrower than our DFT code's.", "HSE06 with spin–orbit coupling isn't set up here for magnets.", "The remaining notes are on the crystal's structure and ground state.", "r²SCAN can make the volume of a compound of divalent Eu 5% too small.", "r²SCAN puts europium's filled 4f states too high, so the real gap may be much wider than r²SCAN's.", "r²SCAN+rVV10 can choose the wrong magnetic order, or give one to a crystal that really has none."], "caution": "The crystal's structure or ground state is in some doubt; see the notes after the results.", "structure": {"cell": {"a": 6.154, "b": 10.471, "c": 10.572}, "sites": [["Eu", "4a", 0, 0, 0.25], ["Ga", "8l", 0.0061, 0.2648, 0], ["Se", "8k", 0.25, 0.25, 0.3274], ["S", "8l", 0.2276, 0.0846, 0]], "relaxed_in": "r²SCAN+rVV10", "starting_structure": "a calculated one, made by putting other elements into a structure from the Materials Project or the Crystallography Open Database and relaxing it with the learned potential PET-OMat"}, "values": {"band_gap_eV": 2.13, "gap_type": "direct", "least_direct_gap_eV": 2.13, "band_gap_with_spin_orbit_eV": null}, "ground_state": {"method": "r²SCAN+rVV10", "program": "our DFT code", "energy_above_hull_meV_per_atom": 17, "band_gap_eV": 0.25, "magnetic_order": "antiferromagnetic", "kind_of_order_is_decided_in_this_method": false}, "notes_on_the_results": {"notes": ["The remaining notes are on the crystal's structure and ground state.", "The magnetic order is undecided, since the lowest states are too close to rank with confidence.", "The gap depends on the order: in r²SCAN+rVV10 and on the same k-points, another state, with a net moment of 7.0 μB per formula unit, has a gap that is 0.07 eV narrower."]}, "run_times": {"this_property": ["Our DFT code, HSE06 single point with band energies (28 atoms, 12 k-points, bands at 4 k-points, spin-polarised): 92 s on 32 vCPUs (Intel Xeon)."]}}